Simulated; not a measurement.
{"formula": "Li4GeSe4", "space_group": "Cmcm", "property": "relaxed structure and formation energy", "method": {"name": "r²SCAN", "program": "dft", "known_error": "On compounds other than oxides and halides in our tests, it missed measured formation enthalpies by 0.06 eV per atom and volumes by 1.6% on average. Its competing phases and elements may have used any of our builds. Put on one zero, their energies agreed within 0.13 meV per atom in nine of ten, but about one magnetic run in fifty ended in another state."}, "notes": ["A learned potential took the relaxation's first steps, and DFT finished it. No distortion of lower symmetry was looked for, except any that an order of spins or orbitals brings, so the crystal may be unstable against one.", "The hull is built from a list of measured and predicted phases of these elements, in the same method. Most of those were relaxed by a learned potential and then loosely by DFT, which in a few left the potential's cell as it was.", "A label such as Li1 counts that element's sites, in the structure's order.", "The formation energy is relative to bcc Li, diamond Ge and trigonal Se.", "The gap in r²SCAN is typically 20 to 30% too narrow, by our tests."], "values": {"formation_energy_eV_per_atom": -1.061, "energy_above_hull_meV_per_atom": 40, "cohesive_energy_eV_per_atom": 3.32, "band_gap_eV": 1.77, "gap_is_direct": false, "least_direct_gap_eV": 1.95, "density_g_per_cm3": 3.5, "volume_Å3_per_atom": 21.94, "magnetic_order": "none", "dimensions_of_bonding": 3, "is_polar": false, "nearest_neighbours_Å": {"Ge–Se": 2.35, "Li–Se": 2.47}, "neighbours": {"Li1": "4 Se (2 at 2.47 and 2 at 2.56 Å) [LiSe₄ tetrahedron, angles 98 to 114°]", "Li2": "4 Se (1 at 2.58, 2 at 2.70 and 1 at 2.71 Å) [LiSe₄, with angles of 97, 105, 109 and 136°]", "Ge": "4 Se (2 at 2.35 and 2 at 2.37 Å) [GeSe₄ tetrahedron, angles 107 to 116°]", "Se1": "1 Ge at 2.37 Å and 4 Li (2 at 2.56 and 2 at 2.70 Å)", "Se2": "1 Ge at 2.35 Å and 4 Li (2 at 2.47, 1 at 2.58 and 1 at 2.71 Å)"}, "shortest_distances_of_other_pairs_Å": {"Li–Li": 3.07, "Li–Ge": 3.63}, "lowest_mixture_of_other_formulas": [{"formula": "Li2GeSe3", "space_group": "Cc", "share_of_atoms": 0.667, "formation_energy_eV_per_atom": -0.904, "structure_is_by_analogy": true}, {"formula": "Li2Se", "space_group": "Fm-3m", "share_of_atoms": 0.333, "formation_energy_eV_per_atom": -1.429, "structure_is_from": "the Materials Project"}], "energy_above_that_mixture_meV_per_atom": 18}, "structure": {"cell": {"a": 10.041, "b": 9.597, "c": 8.196}, "sites": [["Li", "8e", 0.1677, 0, 0], ["Li", "8g", 0.1529, 0.2652, 0.25], ["Ge", "4c", 0, 0.6594, 0.25], ["Se", "8f", 0, 0.2011, 0.5111], ["Se", "8g", 0.1986, 0.5293, 0.25]], "relaxed_in": "r²SCAN", "before_relaxation": {"source": "a calculated one from the Alexandria database", "space_group": "Cmcm", "cell": {"a": 10.163, "b": 9.646, "c": 8.274}, "sites": [["Li", "8e", 0.1688, 0, 0], ["Li", "8g", 0.153, 0.2643, 0.25], ["Ge", "4c", 0, 0.6601, 0.25], ["Se", "8f", 0, 0.1993, 0.5103], ["Se", "8g", 0.1991, 0.5293, 0.25]]}}, "notes_on_the_results": {"notes": ["Through its 4 Se, each Li shares edges with 3 Li, and corners with 6 Li (Li–Se–Li 89 to 157°) and 4 Ge. Through its 4 Se, Ge shares corners with 16 Li.", "The crystal lies 40 meV per atom above another structure of this formula, one built by analogy with a form of Na₄SnSe₄, in space group P4_2/nmc. That structure has a formation energy of −1.101 eV per atom and 22.9 Å³ per atom, and is listed with 18 atoms in its primitive cell. On its own mesh of k-points, that structure's gap is 2.7 eV in r²SCAN.", "The relaxed crystal is itself among the listed phases, one from Alexandria.", "No moments survive from a start with parallel spins.", "The band gap is indirect, from Γ to the zone-boundary point k = (1, 0, 0). The least direct gap lies at a point near k = (0, 0.72, 0). Here k is in the reciprocal axes of the conventional cell."]}, "run_times": {"relaxation_and_ground_state": ["The learned potential PET-MAD, first guess at the structure, which DFT may not use (18 atoms): 13 s on 4 vCPUs (Intel Xeon).", "r²SCAN single point, 2 runs (18 atoms): 23 s (108 k-points) and 34 s (32 k-points, spin-polarised) on 4 vCPUs (Intel Xeon).", "r²SCAN relaxation (18 atoms, 32 k-points, 5 steps): 29 s on 4 vCPUs (Intel Xeon 6975P-C).", "r²SCAN single point with band energies, 2 runs (18 atoms, 32 k-points): 12 s (bands at 15 k-points) and 46 s (bands at 45 k-points) on 4 vCPUs (Intel Xeon).", "Together these used 10 vCPU-minutes."]}}